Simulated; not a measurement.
{"formula": "YNi3Zn9", "space_group": "C2/m", "property": "plasma frequency and Fermi velocity", "method": {"name": "r²SCAN", "program": "The DFT code and BoltzTraP2 26.3.1", "known_error": "In our tests on 28 metals, its plasma frequencies missed the measured ones by 13% in the median and were mostly too high, most of all in the magnets Fe and FeSn, at 1.7 and 2.6 times the measured."}, "notes": ["BoltzTraP2 interpolated the bands from 2529 irreducible k-points. The sums over the Fermi surface are at 300 K, without spin–orbit coupling. The plasma frequency is Drude's, unscreened. All electrons are taken to have one mean free path λ, which isn't calculated. Correlations that make electrons heavier are left out."], "values": {"plasma_frequency_eV": 4.18, "rms_fermi_velocity_1e5_m_per_s": 4.73, "resistivity_times_mean_free_path_1e-16_ohm_m2": 14.2, "lowest_plasma_frequency_eV": 3.93, "highest_plasma_frequency_eV": 4.49, "resistivity_times_mean_free_path_along_best_axis_1e-16_ohm_m2": 12.8, "resistivity_times_mean_free_path_along_worst_axis_1e-16_ohm_m2": 15.1}, "structure": {"cell": {"a": 4.942, "b": 12.181, "c": 6.514, "beta": 111.42}, "sites": [["Y", "2a", 0, 0, 0], ["Ni", "2c", 0, 0, 0.5], ["Ni", "4e", 0.25, 0.25, 0], ["Zn", "2d", 0, 0.5, 0.5], ["Zn", "8j", 0.1108, 0.3869, 0.2179], ["Zn", "8j", 0.1537, 0.1765, 0.3397]], "relaxed_in": "r²SCAN", "starting_structure": "a calculated one from the Alexandria database"}, "ground_state": {"method": "r²SCAN", "program": "dft", "energy_above_hull_meV_per_atom": 26, "magnetic_order": "none"}, "notes_on_the_results": {"notes": ["The plasma frequency is 4.49 eV at 4° from c, 4.09 along b and 3.93 at 4° from the normal to the bc plane, with a root mean square of 4.18. On their own k-mesh, these sums have 0.42 states per eV and atom at the Fermi level.", "The resistivity times λ is 12.8 × 10⁻¹⁶ Ω m² at 3° from c, 15.0 at 3° from the normal to the bc plane and 15.1 along b, with a harmonic mean of 14.2."]}, "run_times": {"this_property": ["r²SCAN single point with band energies, 8 runs (13 atoms, 288 k-points): from 17 s (bands at 340 k-points) to 43 s (bands at 1,264 k-points) on 16 vCPUs (AMD EPYC), summing to 3.6 min.", "BoltzTraP2, band interpolation and Boltzmann transport, 4 runs (13 atoms): from 4 s (7 bands, 124 irreducible k-points) to 29 s (8 bands, 2,529 irreducible k-points) on 4 vCPUs (AMD EPYC), summing to 44 s.", "Together these used 61 vCPU-minutes."]}}